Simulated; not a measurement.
{"formula": "PdPt5Cu4", "space_group": "P4/mmm", "property": "magnetic moments under pressure", "method": {"name": "r²SCAN, from cells of slightly less and more volume with the shape and atoms relaxed, at 0 K", "program": "dft", "known_error": "In our tests of r²SCAN on three strongly magnetic metals, the net moment's fall with pressure was within 12% of the measured one in two of them, but three times too small in YFe₂, and in 29 crystals whose d ln m/d ln V was 1 or more, another meta-GGA found no magnetic order in half, and typically differed by a factor of two in the rest."}, "notes": ["The values leave out spin–orbit coupling."], "caution": "The crystal's structure or ground state is in some doubt; see the notes after the results.", "structure": {"cell": {"a": 2.743, "c": 18.333}, "sites": [["Pd", "1a", 0, 0, 0], ["Pt", "1d", 0.5, 0.5, 0.5], ["Pt", "2h", 0.5, 0.5, 0.1095], ["Pt", "2h", 0.5, 0.5, 0.3047], ["Cu", "2g", 0, 0, 0.2071], ["Cu", "2g", 0, 0, 0.4024]], "relaxed_in": "r²SCAN", "starting_structure": "a calculated one from the Alexandria database"}, "values": {"log_moment_slope_with_log_volume": null, "hydrostatic_bulk_modulus_GPa": 215}, "ground_state": {"method": "r²SCAN", "program": "dft", "energy_above_hull_meV_per_atom": 30, "magnetic_order": "ferromagnetic", "kind_of_order_is_decided_in_this_method": false}, "notes_on_the_results": {"notes": ["With 2% less and more volume (steps of 0.02 in ln V), and the shape and atoms relaxed, in the same magnetic order, the pressure changes by +4.53 and −4.07 GPa, which is a bulk modulus of 215 GPa. Each 1% of volume changes a by 0.26% and c by 0.48%.", "The moments are too weak for a slope, at 0.036 μB per atom. From the squeezed cell to the stretched one, the integral of the spin density's size is 0.031, 0.036 and 0.041 μB per atom.", "The remaining notes are on the crystal's structure and ground state.", "The magnetic order is undecided, since the lowest states are too close to rank with confidence. DFT often gives a metal weak moments that the real one lacks, so this one's may not be real."]}, "run_times": {"this_property": ["r²SCAN relaxation in a fixed cell, 8 runs (10 atoms, 676 k-points, spin-polarised): from 28 s (1 step) to 69 s (3 steps) on 16 vCPUs (Intel Xeon), summing to 6.2 min."]}}